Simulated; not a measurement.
{"formula": "ZnS", "space_group": "P3m1", "property": "piezoelectric response", "method": {"name": "r²SCAN, from the Berry phases and stresses of strained cells, the Born charges and the vibrations at Γ, at 0 K", "program": "dft", "known_error": "In our tests of r²SCAN on three crystals like wurtzite, d₃₃ was 2 to 20% from the measured one, and a soft crystal's coefficients, or those whose electrons' and atoms' parts largely cancel, can be much further off."}, "notes": ["The coefficients are the independent ones of one domain, in Voigt's notation, with x along a and y in the plane of a and b. e is for a held strain, and d for a free crystal. Both change sign in the inverted crystal.", "The remaining notes are on the crystal's structure and ground state.", "The gap in r²SCAN is typically 20 to 30% too narrow, by our tests."], "caution": "Some of these results are doubtful; see the notes after them.", "values": {"largest_longitudinal_e_C_per_m2": 0.16, "largest_longitudinal_d_pC_per_N": 1.6, "largest_shear_d_pC_per_N": 2.7, "size_of_hydrostatic_d_pC_per_N": 0.0, "largest_longitudinal_g_mV_m_per_N": 20.6, "largest_thickness_coupling_k2_percent": 0.2, "largest_shear_thickness_coupling_k2_percent": 0.5, "largest_clamped_film_e31f_C_per_m2": 0.14, "largest_harvesting_figure_GPa": 0.25, "e_C_per_m2": {"e15": -0.08, "e22": -0.08, "e31": -0.08, "e33": 0.16}, "d_pC_per_N": {"d15": -2.0, "d22": -0.8, "d31": -0.8, "d33": 1.6}, "elastic_constants_GPa": {"C11": 133, "C12": 57.2, "C13": 45.4, "C33": 146, "C44": 30.8, "C14": -10.0}}, "structure": {"cell": {"a": 3.811, "c": 49.799}, "sites": [["Zn", "1a", 0, 0, 0], ["Zn", "1a", 0, 0, 0.1251], ["Zn", "1a", 0, 0, 0.2503], ["Zn", "1a", 0, 0, 0.4377], ["Zn", "1a", 0, 0, 0.6252], ["Zn", "1a", 0, 0, 0.8126], ["Zn", "1b", "1/3", "2/3", 0.0626], ["Zn", "1b", "1/3", "2/3", 0.3127], ["Zn", "1b", "1/3", "2/3", 0.5002], ["Zn", "1b", "1/3", "2/3", 0.6876], ["Zn", "1b", "1/3", "2/3", 0.8751], ["Zn", "1c", "2/3", "1/3", 0.1877], ["Zn", "1c", "2/3", "1/3", 0.3752], ["Zn", "1c", "2/3", "1/3", 0.5627], ["Zn", "1c", "2/3", "1/3", 0.7501], ["Zn", "1c", "2/3", "1/3", 0.9375], ["S", "1a", 0, 0, 0.0469], ["S", "1a", 0, 0, 0.172], ["S", "1a", 0, 0, 0.2971], ["S", "1a", 0, 0, 0.4846], ["S", "1a", 0, 0, 0.672], ["S", "1a", 0, 0, 0.8594], ["S", "1b", "1/3", "2/3", 0.1095], ["S", "1b", "1/3", "2/3", 0.3596], ["S", "1b", "1/3", "2/3", 0.547], ["S", "1b", "1/3", "2/3", 0.7345], ["S", "1b", "1/3", "2/3", 0.9219], ["S", "1c", "2/3", "1/3", 0.2346], ["S", "1c", "2/3", "1/3", 0.4221], ["S", "1c", "2/3", "1/3", 0.6095], ["S", "1c", "2/3", "1/3", 0.797], ["S", "1c", "2/3", "1/3", 0.9844]], "relaxed_in": "r²SCAN", "starting_structure": "a calculated one from the Materials Project"}, "ground_state": {"method": "r²SCAN", "program": "dft", "energy_above_hull_meV_per_atom": 0, "magnetic_order": "none"}, "notes_on_the_results": {"notes": ["The longitudinal e is largest in size along c, at +0.16 C/m². Of that, −0.76 comes from the electrons with the atoms held, and +0.92 from the atoms' shifts, which follow the vibration at 273 cm⁻¹ (67% S and 33% Zn, by kinetic energy).", "A plate's most nearly longitudinal thickness vibration has a coupling k² of up to 0.2%, with the plate's normal along c. Along it, the static permittivity with the cell held is 8.5, and the stiffness against stretching is 146 GPa. A shear thickness vibration's k² is up to 0.5%, with the normal along (x, y, z) = (0.00, 0.57, 0.82). Its motion is along (x, y, z) = (0.00, 0.84, −0.54), with an e of 0.13 C/m² in size and a stiffness at zero field of 48.3 GPa. The static permittivity along that normal is 8.5.", "In a film that its substrate holds in the plane, the transverse coefficient e₃₁,f, which is the charge on its faces for a stretch in the plane, is up to 0.14 C/m² in size, with the film's normal along (x, y, z) = (0.00, −0.84, 0.54). With that normal, e₃₁,f is +0.14 C/m² for a stretch along (x, y, z) = (0.00, 0.54, 0.84), against −0.10 for one across that. Of the +0.14, −0.66 comes from the electrons with the atoms held, and +0.80 from the atoms' shifts, to which the vibration at 273 cm⁻¹ (67% S and 33% Zn, by kinetic energy) gives +0.51. The harvesting figure e₃₁,f²/ε is up to 0.25 GPa, with the normal along (x, y, z) = (0.00, −0.84, 0.54), where the film's relative permittivity is 8.5.", "In size, the largest longitudinal d is 1.6 pC/N, along c. The largest voltage coefficient g of a plate with electrodes on its faces, which is d over the free crystal's permittivity, both along its normal, is 20.6 mV m/N, along c. The largest shear coefficient of any cut is 2.7 pC/N in size, with the field along (x, y, z) = (0.00, 0.55, 0.84), and the shear in a plane that contains the field. The hydrostatic coefficient, which is the polarisation that an equal pressure on all sides gives, is 0.0 pC/N in size. For a field along the polar axis, in whichever sense gives the larger result, the least of the three principal strain coefficients is −0.8 pC/N. That is no further from zero than its error of 0.8 pC/N, so its sign isn't settled.", "The electrons' and the atoms' parts largely cancel, so e and the figures that follow from it are rough.", "The lowest vibration at Γ, at 18 cm⁻¹, is too near zero to tell whether the crystal would distort."]}, "run_times": {"this_property": ["r²SCAN DFPT Γ-point phonons, permittivity and Born charges with their ground state (32 atoms, 49 k-points, further k-points of its own for the field's response): 5.5 min on 16 vCPUs (Intel Xeon).", "r²SCAN single point with Berry-phase polarisation (32 atoms, 49 k-points): 56 s on 4 vCPUs (Intel Xeon).", "r²SCAN single point with Berry-phase polarisation, 4 runs (32 atoms, 49 k-points): 20 to 33 s each on 16 vCPUs (Intel Xeon), summing to 1.8 min.", "Together these used 2.0 vCPU-hours."]}}